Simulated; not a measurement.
{"formula": "Cs2Hg3Sn2S8", "space_group": "P-1", "property": "Seebeck coefficient against doping and temperature", "of": {"carriers": "holes"}, "method": {"name": "Boltzmann equation at a constant relaxation time, on r²SCAN's bands with spin–orbit coupling and without rVV10", "program": "The DFT code and BoltzTraP2 26.3.1", "known_error": "In our only tests with gaps over 1 eV in r²SCAN, on three oxides and TiCoSb, whose gaps reach 2.2 eV, it fell short of all 14 measured coefficients, typically by a third. Our checks add no k-points between the lines that a note describes, so a value can occasionally be off by several times what they show, above all where many bands cross near an edge, as in a supercell."}, "notes": ["Each mass is that of one parabolic band with as many holes and the same conductivity or Seebeck coefficient.", "The values without an axis are for grains of all orientations side by side. In so low a symmetry the axes are the conductivity's principal ones, which are found anew at each doping and temperature.", "While one sign of carrier conducts, the coefficient depends on how the relaxation time changes with energy, and not on its length. The second set of values has scattering in proportion to the density of states, which in doped crystals missed measurements by more, nearly always falling short, and sometimes had the wrong sign.", "The highest power factor is sought among the dopings of 10¹⁷ to 10²¹ per cm³ that give the coefficient the carriers' own sign, and leave the Fermi level within 0.5 eV of the gap.", "Doping only moves the Fermi level in the static crystal's bands, which is crude at 10²¹ per cm³. Phonon drag and polarons are left out, and whether the crystal can be so doped or so heated isn't calculated.", "The remaining notes are on the crystal's structure and ground state.", "The gap in r²SCAN+rVV10 is typically 20 to 30% too narrow, by our tests."], "values": {"net_doping_per_cm3": [1e+18, 1e+19, 1e+20, 1e+21], "seebeck_coefficient_microvolt_per_K": {"300 K": [600, 403, 216, 80], "600 K": [707, 508, 313, 139], "900 K": [762, 564, 367, 179]}, "seebeck_coefficient_with_scattering_by_density_of_states_microvolt_per_K": {"300 K": [529, 332, 146, 12], "600 K": [629, 431, 236, 65], "900 K": [690, 492, 295, 111]}, "seebeck_coefficient_by_axis_microvolt_per_K": {"best conducting": {"300 K": [607, 410, 222, 81], "600 K": [707, 508, 313, 132], "900 K": [754, 556, 358, 166]}, "second": {"300 K": [572, 374, 187, 55], "600 K": [688, 490, 297, 147], "900 K": [774, 576, 381, 214]}, "third": {"300 K": [598, 400, 210, 106], "600 K": [740, 542, 349, 185], "900 K": [809, 610, 413, 220]}}, "conductivity_over_relaxation_time_1e18_per_ohm_m_s": {"300 K": [0.017, 0.17, 1.6, 11], "600 K": [0.012, 0.12, 1.1, 9.0], "900 K": [0.0085, 0.084, 0.83, 7.1]}, "conductivity_over_relaxation_time_by_axis_1e18_per_ohm_m_s": {"best conducting": {"300 K": [0.039, 0.39, 3.7, 28], "600 K": [0.027, 0.27, 2.7, 21], "900 K": [0.019, 0.19, 1.9, 16]}, "second": {"300 K": [0.0091, 0.09, 0.8, 3.9], "600 K": [0.005, 0.05, 0.47, 3.3], "900 K": [0.0035, 0.035, 0.34, 3.0]}, "third": {"300 K": [0.0038, 0.038, 0.35, 2.3], "600 K": [0.0028, 0.028, 0.28, 2.4], "900 K": [0.0025, 0.025, 0.25, 2.3]}}, "fermi_level_below_the_valence_band_top_eV": {"300 K": [-0.12, -0.05, 0.01, 0.12], "600 K": [-0.3, -0.18, -0.06, 0.09], "900 K": [-0.52, -0.34, -0.16, 0.04]}, "conductivity_mass_in_electron_masses": {"300 K": [1.6, 1.6, 1.7, 2.5], "600 K": [2.4, 2.4, 2.5, 3.1], "900 K": [3.3, 3.3, 3.4, 4.0]}, "seebeck_mass_in_electron_masses": {"300 K": [2.3, 2.3, 2.4, 2.8], "600 K": [2.6, 2.6, 2.6, 2.7], "900 K": [2.7, 2.7, 2.7, 2.7]}, "highest_power_factor_over_relaxation_time_1e10_W_per_m_K2_s": {"300 K": 8.6, "600 K": 18, "900 K": 23}, "doping_at_that_power_factor_per_cm3": {"300 K": 3e+20, "600 K": 7e+20, "900 K": 1e+21}, "seebeck_coefficient_at_that_power_factor_microvolt_per_K": {"300 K": 144, "600 K": 168, "900 K": 182}, "gap_of_these_bands_eV": 2.04}, "structure": {"cell": {"a": 6.818, "b": 7.895, "c": 9.124, "alpha": 107.66, "beta": 92.71, "gamma": 109.44}, "sites": [["Cs", "2i", 0.3877, 0.5423, 0.7524], ["Hg", "1a", 0, 0, 0], ["Hg", "2i", 0.1652, 0.9135, 0.622], ["Sn", "2i", 0.2432, 0.8328, 0.2379], ["S", "2i", -0.0068, 0.6987, -0.0036], ["S", "2i", 0.1662, 0.6364, 0.3982], ["S", "2i", 0.2272, 0.1362, 0.3842], ["S", "2i", 0.4245, 0.1385, 0.8507]], "relaxed_in": "r²SCAN+rVV10", "starting_structure": "a calculated one from the Materials Project"}, "ground_state": {"method": "r²SCAN+rVV10", "program": "dft", "energy_above_hull_meV_per_atom": 0, "magnetic_order": "none"}, "notes_on_the_results": {"notes": ["The bands have a gap of 2.04 eV, against a gap of 2.04 eV without spin–orbit coupling.", "Within 0.3 eV of their top, the valence bands have maxima at the zone-boundary point k = (0, 0, 0.5) (one valley), at Γ (one valley, 0.13 eV lower) and at a point near k = (0.03, 0.28, −0.38) (2 valleys, 0.20 eV lower). Here k is in the reciprocal axes of the conventional cell. Valleys with a barrier of under 15 meV between them count as one. Where two bands cross, the interpolation can make the crossing look like a valley.", "The sums count the calculated bands' states within 1.2 eV of the band edges, with BoltzTraP2's limit on the Fermi function's argument (fd._FD_XMAX) set to 60. For the second set, our script finds the mean squared velocity at each energy in bins of 0.005 meV, on up to eight randomly shifted k-meshes.", "BoltzTraP2 interpolated the bands from 1,387 k-points that symmetry leaves distinct, and misses further points near the edges by about 1 meV. The crystal's lattice planes lie up to 8.6 Å apart, so each k-point near a band edge was put on a line of 16 across the zone, at right angles to those planes. As a check, the sums were repeated with lines of half as many, and with a Fourier series that is smoother from one line to the next, each time with other random shifts. That changes the given tables of Seebeck coefficients and conductivities by 2% or less, with a coefficient's size taken as at least 86 μV/K and at most 500."]}, "run_times": {"this_property": ["r²SCAN single point (15 atoms, 24 k-points): 9 s on 4 vCPUs (AMD EPYC).", "r²SCAN single point (15 atoms, 100 k-points): 10 s on 16 vCPUs (AMD EPYC).", "r²SCAN single point with band energies (15 atoms, 24 k-points, bands at 106 k-points): 18 s on 16 vCPUs (AMD EPYC).", "r²SCAN single point with band energies (15 atoms, 24 k-points, bands at 14 k-points): 12 s on 4 vCPUs (AMD EPYC).", "r²SCAN+SOC single point with band energies, 3 runs (15 atoms, 24 k-points): from 20 s (bands at 51 k-points) to 52 s (bands at 151 k-points) on 16 vCPUs (AMD EPYC), summing to 98 s.", "r²SCAN+SOC single point with band energies, 5 runs (15 atoms, 24 k-points, bands at 232 k-points): 2.5 to 5.2 min each on 16 vCPUs (Intel Xeon), summing to 19 min.", "BoltzTraP2, band interpolation and Boltzmann transport, 3 runs (15 atoms, 14 bands): from 16 s (695 irreducible k-points) to 24 s (1,387 irreducible k-points) on 4 vCPUs (Intel Xeon), summing to 59 s.", "BoltzTraP2, band interpolation and search for valleys (15 atoms, 14 bands, 233 irreducible k-points): 3 s on 4 vCPUs (Intel Xeon).", "Together these used 5.7 vCPU-hours."]}}